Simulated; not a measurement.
{"material": "Re on Ga₂AsP(001)", "family": "semiconductors under one contact", "design": {"semiconductor": "Ga2AsP", "face": "(001)", "contact": "Re"}, "name": "Re on Ga₂AsP(001)", "semiconductor": "Ga2AsP", "semiconductor_face": "(001)", "contact": "Re", "contact_structure": "hcp", "contact_space_group": "P6_3/mmc", "spin": "none, so any magnetic order is left out", "terminating_element": null, "segregated_element": null, "method": "Periodic cells of alternating semiconductor and contact, each with two interfaces and its own orientation of the contact, which takes the strain. The learned potential PET-MAD chose each cell's endings and arrangement. Our DFT code then relaxed all but the semiconductor's middle in r²SCAN (PAW, 480 eV). A barrier joins r²SCAN's Fermi level to the bulk's HSE06 band edges through the electrostatic potential in that middle, with spin–orbit coupling in the valence edge. It and the interface energy are means of the cell's two interfaces. The interface energy is against the bulk semiconductor and the strained contact, whose strain energy is the learned potential's, at the chemical potentials given, which are in the middle of any range that is left free, and against the pure element for any added atoms. That with no reservoir has each cell at the potentials that favour it least, of those that the two crystals allow with the difference between the two mixed elements held as given. A relaxation has settled once its forces are under 0.12 eV/Å and the next step promises under 0.03 eV, or once they are under 0.35 eV/Å and two steps have gained under 0.03 eV.", "check_against_measurements": {"summary": "The calculated electron barriers were compared with 84 published values, for cleanly laid metals and a few silicides on 16 semiconductors, and their difference between two semiconductors under one contact was 0.42 eV off (root mean square), or 0.38 eV without two partly finished cases. Diamond, SiC, GaN and ZnO were then set aside, as their barriers had been 0.6 to 1.2 eV off in separate checks of changing the contact, and on the other eleven it was 0.30 eV off, against 0.58 eV for predicting none, with barriers that were 0.16 eV too low on average, and nearly 0.4 eV on ZnS, ZnTe and CdTe. The difference between two contacts on one III–V crystal was worse than predicting none, and so was that between two nitrides or other such compounds on Si or Ge. On Ge, counting a later comparison, six of the seven contacts that were calculated under 0.35 eV measure 0.49 to 0.60. The ordered alloys, InAs, GaSb, AlSb, AlP, BP, BAs, BeTe, CdSe, the polar faces of CdS, compound contacts on any of these but Si and Ge, hole barriers, interface energies and the effect of changing the face are unchecked.", "properties": {"electron barrier": {"bar": "missed, with an error in a change of 0.42 eV, against a bar of 0.40 and 1.50 for predicting no change, once two partly finished cases are counted", "least_change_taken_as_resolved": "0.45 eV"}}, "failed": {"a barrier's change between two contacts on one III–V crystal": "an error in a change of 0.22 eV, against a bar of 0.40 and 0.17 for predicting no change", "a barrier's change between two nitrides or other such compounds on Si or Ge": "an error in a change of 0.36 eV, against a bar of 0.40 and 0.26 for predicting no change"}}, "notes": ["arsenic's chemical potential is against its layers as r²SCAN relaxed them, which lie much further apart than in grey arsenic", "every interface is clean and at 0 K; the search lets the outer 3 to 4 Å of each crystal mix, which for a reactive metal can take up most or all of the contact, as that may be only 11 Å thick", "the search is short and can miss the lowest arrangement, and the barriers have no image lowering or band bending", "the k-mesh is shifted to leave out the zone's centre, so states at a band's very edge aren't sampled; a negative barrier means that the Fermi level lies in the band, and its size is rough", "VASP supplied the band edges' small steps from the k-mesh to the true extrema, and the spin–orbit shift", "the two mixed elements' chemical potentials differ as the energies of formation of GaAs and GaP do, or as nearly as the contact allows", "Ga₂AsP is an ordered crystal, which stands for the alloy with equal parts"], "caution": "Some of these results are doubtful; see the notes after them.", "electron_barrier_eV": 1.0, "hole_barrier_eV": 0.81, "hse06_band_gap_eV": 1.81, "interface_energy_J_per_m2": 1.4, "interface_energy_with_no_reservoir_J_per_m2": 1.57, "values_are": "means over the cells", "cells_without_a_result": 0, "barrier_standard_error_eV": 0.09, "barrier_standard_error_is": "from these cells' scatter", "chemical_potentials_against_the_elements_eV": {"Ga": -0.44, "As": -0.44, "P": -0.59, "Re": 0.0}, "cells": [{"contact_face": "(10-10)", "contact_strains_percent": [3.8, 0.8], "area_angstrom2": 77.2, "formula": "As20Ga43P25Re72", "electron_barrier_eV": 0.83, "hole_barrier_eV": 0.98, "interface_energy_J_per_m2": 1.34, "rough_electron_barriers_at_the_semiconductors_upper_and_lower_faces_from_the_field_in_its_middle_eV": [0.7, 0.96], "depth_of_the_deepest_atom_whose_bonding_differs_from_the_bulks_angstrom": 4.4, "k_mesh": [6, 2, 1], "largest_force_eV_per_angstrom": 0.061, "relaxation_settled": true, "thickest_mixed_layer_angstrom": 0.0, "contact_atoms": 72, "contact_atoms_over_3.6_angstrom_from_the_semiconductors": 48, "structure_from_the_learned_potential": {"lattice_angstrom": [[3.93, 3.931, 0.0], [-11.791, 7.861, 0.0], [-6.109, 2.279, 37.918]], "species": ["Re", "Re", "Re", "Re", "Re", "Re", "Re", "Re", "Re", "Re", "Re", "Re", "Re", "Re", "Re", "Re", "Re", "Re", "Re", "Re", "Re", "Re", "Re", "Re", "P", "P", "P", "P", "P", "Ga", "Ga", "Ga", "Ga", "Ga", "Ga", "As", "As", "As", "As", "As", "Ga", "Ga", "Ga", "Ga", "Ga", "P", "P", "P", "P", "P", "Ga", "Ga", "Ga", "Ga", "Ga", "As", "As", "As", "As", "As", "Ga", "Ga", "Ga", "Ga", "Ga", "P", "P", "P", "P", "P", "Ga", "Ga", "Ga", "Ga", "Ga", "As", "As", "As", "As", "As", "Ga", "Ga", "Ga", "Ga", "Ga", "P", "P", "P", "P", "P", "Ga", "Ga", "Ga", "Ga", "Ga", "As", "As", "As", "As", "As", "Ga", "Ga", "Ga", "Ga", "Ga", "Ga", "P", "P", "Ga", "P", "P", "P", "Re", "Re", "Re", "Re", "Re", "Re", "Re", "Re", "Re", "Re", "Re", "Re", "Re", "Re", "Re", "Re", "Re", "Re", "Re", "Re", "Re", "Re", "Re", "Re", "Re", "Re", "Re", "Re", "Re", "Re", "Re", "Re", "Re", "Re", "Re", "Re", "Re", "Re", "Re", "Re", "Re", "Re", "Re", "Re", "Re", "Re", "Re", "Re"], "cartesian_positions_angstrom": [[-7.047, 6.992, -17.125], [-5.078, 8.955, -17.12], [1.458, 2.404, -17.092], [-0.513, 0.448, -17.088], [-1.809, 5.689, -17.093], [-3.776, 3.714, -17.088], [-7.723, 9.626, -16.381], [-4.398, 6.327, -16.366], [-6.4, 4.367, -16.364], [-9.669, 7.642, -16.346], [0.788, 5.021, -16.341], [-1.146, 3.076, -16.333], [-8.018, 5.984, -14.841], [-6.071, 7.984, -14.82], [0.442, 1.464, -14.784], [2.49, 3.324, -14.772], [-2.822, 4.766, -14.764], [-0.811, 6.605, -14.754], [-2.149, 2.08, -14.077], [-5.435, 5.362, -14.088], [-6.692, 10.561, -14.078], [-8.671, 8.602, -14.036], [-3.502, 7.38, -13.998], [-0.144, 4.024, -13.957], [-10.596, 8.565, -12.67], [-2.187, 3.895, -12.601], [1.944, 4.197, -12.596], [-1.517, 7.492, -12.592], [-5.496, 7.144, -12.578], [-8.674, 6.677, -12.262], [-7.043, 8.931, -12.085], [-0.081, 3.959, -11.246], [-3.61, 7.652, -11.231], [3.686, 4.056, -10.924], [-3.825, 3.839, -10.91], [-7.886, 5.835, -10.012], [-7.844, 9.776, -9.841], [0.014, 5.78, -9.626], [-0.072, 2.115, -9.644], [-3.869, 5.86, -9.655], [-5.877, 9.812, -8.417], [-5.946, 5.963, -8.403], [-9.81, 9.787, -8.338], [-1.949, 5.887, -8.203], [-1.974, 1.962, -8.188], [-9.81, 7.823, -7.0], [-5.913, 3.987, -6.988], [-5.909, 7.881, -7.002], [1.989, 3.885, -6.948], [-1.977, 3.93, -6.892], [-7.861, 7.862, -5.61], [-3.93, 3.931, -5.61], [-3.93, 7.862, -5.61], [0.0, 0.0, -5.61], [0.0, 3.931, -5.61], [-7.861, 9.827, -4.171], [-3.93, 5.896, -4.171], [-7.861, 5.896, -4.171], [0.0, 1.965, -4.171], [0.0, 5.896, -4.171], [-9.826, 9.827, -2.731], [-5.896, 5.896, -2.731], [-5.896, 9.827, -2.731], [-1.965, 1.965, -2.731], [-1.965, 5.896, -2.731], [-9.826, 7.862, -1.39], [-5.896, 3.931, -1.39], [-5.896, 7.862, -1.39], [1.965, 3.931, -1.39], [-1.965, 3.931, -1.39], [-7.861, 7.862, -0.048], [-3.93, 3.931, -0.048], [-3.93, 7.862, -0.048], [0.0, 0.0, -0.048], [0.0, 3.931, -0.048], [-7.861, 9.827, 1.39], [-3.93, 5.896, 1.39], [-7.861, 5.896, 1.39], [0.0, 1.965, 1.39], [0.0, 5.896, 1.39], [-9.826, 9.827, 2.83], [-5.896, 5.896, 2.83], [-5.896, 9.827, 2.83], [-1.965, 1.965, 2.83], [-1.965, 5.896, 2.83], [-9.826, 7.862, 4.172], [-5.896, 3.931, 4.172], [-5.896, 7.862, 4.172], [1.965, 3.931, 4.172], [-1.965, 3.931, 4.172], [-7.861, 7.862, 5.513], [-3.93, 3.931, 5.513], [-3.93, 7.862, 5.513], [0.0, 0.0, 5.513], [0.0, 3.931, 5.513], [-7.813, 9.799, 6.966], [-3.761, 5.894, 6.943], [-7.883, 5.938, 6.963], [-0.18, 1.963, 6.917], [0.055, 5.885, 6.991], [-9.971, 9.639, 8.107], [-5.755, 6.144, 8.161], [-1.891, 6.217, 8.452], [-1.928, 1.761, 8.557], [-7.584, 9.988, 9.413], [-8.232, 5.762, 9.406], [-6.246, 4.358, 9.771], [2.206, 3.545, 9.789], [-3.037, 3.355, 10.014], [-5.901, 7.721, 9.98], [-9.909, 8.118, 9.966], [-1.016, 4.958, 10.285], [-5.944, 9.919, 11.313], [-7.904, 7.932, 11.264], [-1.402, 1.463, 11.378], [-2.612, 6.557, 11.472], [0.504, 3.436, 11.438], [-4.63, 4.685, 11.471], [-8.612, 10.608, 12.103], [-7.251, 5.32, 12.142], [-10.622, 8.689, 12.12], [-5.229, 7.253, 12.162], [-0.031, 6.034, 12.234], [-2.022, 4.046, 12.294], [1.58, 4.375, 13.678], [-6.96, 8.962, 13.622], [-8.9, 6.982, 13.635], [-1.685, 7.644, 13.715], [-0.38, 2.369, 13.733], [-3.676, 5.714, 13.778], [-9.543, 9.593, 14.422], [-6.305, 6.346, 14.449], [-7.586, 11.535, 14.421], [-4.323, 8.335, 14.458], [-1.019, 5.027, 14.534], [-3.004, 3.05, 14.566], [-5.96, 9.931, 16.037], [-1.364, 1.405, 16.088], [-4.656, 4.7, 16.115], [-7.924, 7.966, 16.04], [0.601, 3.379, 16.081], [-2.681, 6.661, 16.11], [-7.266, 5.344, 16.852], [-10.538, 8.614, 16.825], [-2.024, 4.04, 16.887], [-5.301, 7.311, 16.85], [-8.573, 10.58, 16.825], [-0.063, 6.003, 16.892], [-8.906, 6.982, 18.416], [-0.381, 2.39, 18.423], [-3.67, 5.68, 18.452], [-6.941, 8.949, 18.417], [1.586, 4.35, 18.423], [-1.707, 7.647, 18.452], [-6.289, 6.333, 19.208], [-9.554, 9.594, 19.186], [-1.038, 5.015, 19.218], [-4.323, 8.296, 19.214], [-7.589, 11.561, 19.191], [-3.0, 3.043, 19.213]]}, "structure_relaxed_in_r2scan": {"lattice_angstrom": [[3.93, 3.931, 0.0], [-11.791, 7.861, 0.0], [-6.117, 2.282, 37.895]], "species": ["Re", "Re", "Re", "Re", "Re", "Re", "Re", "Re", "Re", "Re", "Re", "Re", "Re", "Re", "Re", "Re", "Re", "Re", "Re", "Re", "Re", "Re", "Re", "Re", "P", "P", "P", "P", "P", "Ga", "Ga", "Ga", "Ga", "Ga", "Ga", "As", "As", "As", "As", "As", "Ga", "Ga", "Ga", "Ga", "Ga", "P", "P", "P", "P", "P", "Ga", "Ga", "Ga", "Ga", "Ga", "As", "As", "As", "As", "As", "Ga", "Ga", "Ga", "Ga", "Ga", "P", "P", "P", "P", "P", "Ga", "Ga", "Ga", "Ga", "Ga", "As", "As", "As", "As", "As", "Ga", "Ga", "Ga", "Ga", "Ga", "P", "P", "P", "P", "P", "Ga", "Ga", "Ga", "Ga", "Ga", "As", "As", "As", "As", "As", "Ga", "Ga", "Ga", "Ga", "Ga", "Ga", "P", "P", "Ga", "P", "P", "P", "Re", "Re", "Re", "Re", "Re", "Re", "Re", "Re", "Re", "Re", "Re", "Re", "Re", "Re", "Re", "Re", "Re", "Re", "Re", "Re", "Re", "Re", "Re", "Re", "Re", "Re", "Re", "Re", "Re", "Re", "Re", "Re", "Re", "Re", "Re", "Re", "Re", "Re", "Re", "Re", "Re", "Re", "Re", "Re", "Re", "Re", "Re", "Re"], "cartesian_positions_angstrom": [[-7.032, 6.982, -17.132], [-5.084, 8.95, -17.124], [1.459, 2.406, -17.117], [-0.514, 0.441, -17.111], [-1.793, 5.675, -17.13], [-3.77, 3.717, -17.11], [-7.697, 9.592, -16.376], [-4.413, 6.342, -16.375], [-6.389, 4.37, -16.364], [-9.666, 7.629, -16.333], [0.807, 5.018, -16.354], [-1.16, 3.07, -16.335], [-8.006, 5.971, -14.838], [-6.061, 7.966, -14.832], [0.445, 1.438, -14.806], [2.462, 3.351, -14.803], [-2.794, 4.74, -14.789], [-0.81, 6.632, -14.782], [-2.168, 2.075, -14.057], [-5.388, 5.354, -14.088], [-6.7, 10.55, -14.064], [-8.668, 8.633, -14.042], [-3.489, 7.385, -14.013], [-0.131, 4.007, -14.009], [-10.603, 8.582, -12.68], [-2.163, 3.917, -12.608], [1.937, 4.181, -12.596], [-1.499, 7.469, -12.608], [-5.494, 7.145, -12.607], [-8.669, 6.68, -12.269], [-7.058, 8.93, -12.07], [-0.084, 3.952, -11.239], [-3.606, 7.688, -11.233], [3.677, 4.011, -10.921], [-3.819, 3.859, -10.921], [-7.878, 5.867, -9.988], [-7.846, 9.745, -9.812], [0.024, 5.795, -9.624], [-0.074, 2.085, -9.64], [-3.881, 5.876, -9.655], [-5.872, 9.814, -8.396], [-5.946, 5.963, -8.379], [-9.812, 9.789, -8.321], [-1.95, 5.896, -8.212], [-1.973, 1.96, -8.176], [-9.814, 7.829, -6.981], [-5.907, 3.983, -6.972], [-5.904, 7.883, -6.978], [1.984, 3.888, -6.934], [-1.975, 3.937, -6.891], [-7.861, 7.862, -5.61], [-3.93, 3.931, -5.61], [-3.93, 7.862, -5.61], [0.0, 0.0, -5.61], [0.0, 3.931, -5.61], [-7.861, 9.827, -4.171], [-3.93, 5.896, -4.171], [-7.861, 5.896, -4.171], [0.0, 1.965, -4.171], [0.0, 5.896, -4.171], [-9.826, 9.827, -2.731], [-5.896, 5.896, -2.731], [-5.896, 9.827, -2.731], [-1.965, 1.965, -2.731], [-1.965, 5.896, -2.731], [-9.826, 7.862, -1.39], [-5.896, 3.931, -1.39], [-5.896, 7.862, -1.39], [1.965, 3.931, -1.39], [-1.965, 3.931, -1.39], [-7.861, 7.862, -0.048], [-3.93, 3.931, -0.048], [-3.93, 7.862, -0.048], [0.0, 0.0, -0.048], [0.0, 3.931, -0.048], [-7.861, 9.827, 1.39], [-3.93, 5.896, 1.39], [-7.861, 5.896, 1.39], [0.0, 1.965, 1.39], [0.0, 5.896, 1.39], [-9.826, 9.827, 2.83], [-5.896, 5.896, 2.83], [-5.896, 9.827, 2.83], [-1.965, 1.965, 2.83], [-1.965, 5.896, 2.83], [-9.826, 7.862, 4.172], [-5.896, 3.931, 4.172], [-5.896, 7.862, 4.172], [1.965, 3.931, 4.172], [-1.965, 3.931, 4.172], [-7.861, 7.862, 5.513], [-3.93, 3.931, 5.513], [-3.93, 7.862, 5.513], [0.0, 0.0, 5.513], [0.0, 3.931, 5.513], [-7.807, 9.8, 6.975], [-3.756, 5.895, 6.922], [-7.898, 5.936, 6.982], [-0.192, 1.967, 6.899], [0.058, 5.894, 7.002], [-9.979, 9.629, 8.084], [-5.748, 6.127, 8.141], [-1.913, 6.209, 8.459], [-1.907, 1.73, 8.585], [-7.621, 9.917, 9.463], [-8.203, 5.828, 9.467], [-6.241, 4.37, 9.772], [2.194, 3.502, 9.8], [-3.039, 3.406, 9.961], [-5.867, 7.751, 9.958], [-9.935, 8.06, 9.947], [-1.056, 4.905, 10.269], [-5.964, 9.91, 11.361], [-7.901, 7.904, 11.203], [-1.371, 1.432, 11.38], [-2.608, 6.549, 11.484], [0.499, 3.439, 11.434], [-4.625, 4.702, 11.453], [-8.614, 10.59, 12.098], [-7.251, 5.303, 12.129], [-10.585, 8.636, 12.129], [-5.26, 7.268, 12.165], [-0.022, 6.032, 12.201], [-2.018, 4.035, 12.277], [1.604, 4.321, 13.664], [-6.964, 8.927, 13.606], [-8.897, 6.962, 13.613], [-1.693, 7.67, 13.705], [-0.364, 2.346, 13.722], [-3.675, 5.701, 13.777], [-9.562, 9.604, 14.439], [-6.286, 6.307, 14.453], [-7.588, 11.534, 14.441], [-4.337, 8.32, 14.474], [-1.014, 5.011, 14.51], [-3.016, 3.051, 14.549], [-5.962, 9.926, 16.013], [-1.369, 1.393, 16.059], [-4.653, 4.678, 16.094], [-7.918, 7.95, 16.015], [0.594, 3.377, 16.053], [-2.674, 6.651, 16.079], [-7.278, 5.348, 16.826], [-10.534, 8.599, 16.812], [-2.03, 4.034, 16.861], [-5.308, 7.304, 16.828], [-8.586, 10.579, 16.81], [-0.059, 5.984, 16.866], [-8.902, 6.972, 18.398], [-0.386, 2.384, 18.407], [-3.668, 5.672, 18.43], [-6.944, 8.956, 18.394], [1.586, 4.338, 18.409], [-1.711, 7.636, 18.429], [-6.282, 6.32, 19.201], [-9.549, 9.585, 19.18], [-1.046, 5.021, 19.206], [-4.321, 8.295, 19.189], [-7.585, 11.55, 19.17], [-3.012, 3.035, 19.203]]}}, {"contact_face": "(0001)", "contact_strains_percent": [0.8, -3.0], "area_angstrom2": 77.2, "formula": "As25Ga45P26Re72", "electron_barrier_eV": 1.01, "hole_barrier_eV": 0.8, "interface_energy_J_per_m2": 1.58, "k_mesh": [6, 2, 1], "largest_force_eV_per_angstrom": 0.116, "relaxation_settled": true, "thickest_mixed_layer_angstrom": 0.0, "contact_atoms": 72, "contact_atoms_over_3.6_angstrom_from_the_semiconductors": 48, "structure_from_the_learned_potential": {"lattice_angstrom": [[3.93, 3.931, 0.0], [-11.791, 7.861, 0.0], [1.211, -3.511, 40.165]], "species": ["Re", "Re", "Re", "Re", "Re", "Re", "Re", "Re", "Re", "Re", "Re", "Re", "Re", "Re", "Re", "Re", "Re", "Re", "Re", "Re", "Re", "Re", "Re", "Re", "P", "P", "P", "P", "P", "Ga", "Ga", "Ga", "Ga", "Ga", "As", "As", "As", "As", "As", "Ga", "Ga", "Ga", "Ga", "Ga", "P", "P", "P", "P", "P", "Ga", "Ga", "Ga", "Ga", "Ga", "As", "As", "As", "As", "As", "Ga", "Ga", "Ga", "Ga", "Ga", "P", "P", "P", "P", "P", "Ga", "Ga", "Ga", "Ga", "Ga", "As", "As", "As", "As", "As", "Ga", "Ga", "Ga", "Ga", "Ga", "P", "P", "P", "P", "P", "Ga", "Ga", "Ga", "Ga", "Ga", "As", "As", "As", "As", "As", "Ga", "Ga", "Ga", "Ga", "Ga", "P", "P", "P", "P", "P", "Ga", "Ga", "Ga", "Ga", "Ga", "As", "As", "As", "As", "As", "P", "Re", "Re", "Re", "Re", "Re", "Re", "Re", "Re", "Re", "Re", "Re", "Re", "Re", "Re", "Re", "Re", "Re", "Re", "Re", "Re", "Re", "Re", "Re", "Re", "Re", "Re", "Re", "Re", "Re", "Re", "Re", "Re", "Re", "Re", "Re", "Re", "Re", "Re", "Re", "Re", "Re", "Re", "Re", "Re", "Re", "Re", "Re", "Re"], "cartesian_positions_angstrom": [[0.497, 5.604, -16.665], [-2.131, 6.233, -16.62], [-4.078, 4.256, -16.606], [-0.802, 0.992, -16.544], [-5.392, 9.49, -16.504], [-7.349, 7.524, -16.5], [1.17, 2.952, -16.535], [-8.042, 10.176, -16.51], [-4.767, 6.893, -16.498], [-1.48, 3.617, -16.537], [-6.721, 4.908, -16.502], [-9.99, 8.2, -16.467], [-3.616, 5.768, -14.525], [1.599, 4.539, -14.482], [-8.85, 7.022, -14.4], [-6.907, 9.064, -14.417], [-0.31, 2.465, -14.426], [-5.546, 3.721, -14.406], [-0.977, 5.168, -14.408], [-11.513, 7.746, -14.233], [-2.996, 3.16, -14.257], [-4.281, 8.352, -14.189], [-6.232, 6.426, -14.17], [-9.515, 9.756, -14.123], [-1.352, 3.693, -12.642], [-6.384, 4.722, -12.496], [-9.74, 8.062, -12.461], [-6.123, 8.027, -12.429], [2.156, 3.581, -12.422], [-3.999, 3.75, -11.828], [-11.679, 7.842, -11.09], [-4.176, 7.954, -11.084], [0.252, 3.829, -10.966], [-7.933, 7.889, -10.921], [-3.925, 5.758, -10.059], [0.011, 5.99, -9.918], [-7.832, 9.871, -9.583], [0.022, 1.89, -9.602], [-7.92, 5.897, -9.584], [-1.992, 5.89, -8.479], [-5.798, 5.826, -8.394], [-2.036, 2.024, -8.322], [-9.817, 9.846, -8.2], [-5.902, 9.812, -8.144], [-9.822, 7.873, -6.89], [-5.891, 3.887, -7.019], [-5.877, 7.781, -6.958], [1.945, 3.983, -6.948], [-1.972, 3.982, -7.0], [-7.861, 7.862, -5.61], [-3.93, 3.931, -5.61], [-3.93, 7.862, -5.61], [0.0, 0.0, -5.61], [0.0, 3.931, -5.61], [-7.861, 9.827, -4.171], [-3.93, 5.896, -4.171], [-7.861, 5.896, -4.171], [0.0, 1.965, -4.171], [0.0, 5.896, -4.171], [-9.826, 9.827, -2.731], [-5.896, 5.896, -2.731], [-5.896, 9.827, -2.731], [-1.965, 1.965, -2.731], [-1.965, 5.896, -2.731], [-9.826, 7.862, -1.39], [-5.896, 3.931, -1.39], [-5.896, 7.862, -1.39], [1.965, 3.931, -1.39], [-1.965, 3.931, -1.39], [-7.861, 7.862, -0.048], [-3.93, 3.931, -0.048], [-3.93, 7.862, -0.048], [0.0, 0.0, -0.048], [0.0, 3.931, -0.048], [-7.861, 9.827, 1.39], [-3.93, 5.896, 1.39], [-7.861, 5.896, 1.39], [0.0, 1.965, 1.39], [0.0, 5.896, 1.39], [-9.826, 9.827, 2.83], [-5.896, 5.896, 2.83], [-5.896, 9.827, 2.83], [-1.965, 1.965, 2.83], [-1.965, 5.896, 2.83], [-9.826, 7.862, 4.172], [-5.896, 3.931, 4.172], [-5.896, 7.862, 4.172], [1.965, 3.931, 4.172], [-1.965, 3.931, 4.172], [-7.861, 7.862, 5.513], [-3.93, 3.931, 5.513], [-3.93, 7.862, 5.513], [0.0, 0.0, 5.513], [0.0, 3.931, 5.513], [-7.85, 9.813, 6.955], [-3.936, 5.908, 6.969], [-7.857, 5.892, 6.987], [0.007, 1.965, 6.922], [-0.021, 5.901, 6.948], [-1.96, 1.964, 8.325], [-9.832, 9.821, 8.356], [-1.974, 5.934, 8.411], [-5.903, 9.785, 8.422], [-5.881, 5.921, 8.432], [-1.932, 3.898, 9.676], [1.98, 3.944, 9.666], [-9.908, 7.859, 9.692], [-5.855, 3.972, 9.785], [-5.903, 7.852, 9.859], [0.036, 3.893, 10.994], [-7.99, 7.944, 11.064], [-3.828, 3.843, 11.095], [3.875, 3.956, 11.089], [-3.871, 7.974, 11.22], [-3.275, 5.862, 12.474], [-8.254, 9.897, 12.551], [0.06, 1.984, 12.553], [0.087, 5.772, 12.58], [-8.391, 6.107, 12.663], [-5.669, 5.421, 12.952], [1.765, 2.092, 14.399], [-1.59, 5.378, 14.466], [-6.803, 6.711, 14.587], [3.673, 4.048, 14.581], [-0.953, 2.745, 14.678], [-3.535, 3.384, 14.716], [-9.457, 7.325, 14.721], [1.042, 4.686, 14.696], [-2.254, 7.936, 14.769], [-4.842, 8.616, 14.777], [-7.417, 9.258, 14.761], [-4.182, 6.031, 14.815], [0.199, 1.629, 16.759], [2.165, 3.568, 16.781], [-8.311, 6.222, 16.852], [-8.992, 8.851, 16.822], [-1.127, 6.831, 16.836], [-0.483, 4.255, 16.802], [-7.015, 10.807, 16.822], [-2.435, 2.266, 16.812], [-5.733, 5.55, 16.887], [-3.075, 4.894, 16.891], [-6.358, 8.163, 16.951], [-3.75, 7.519, 16.963], [1.702, 2.071, 19.098], [-7.471, 9.289, 19.114], [3.671, 4.045, 19.064], [-9.432, 7.313, 19.098], [-6.812, 6.648, 19.18], [-4.2, 5.99, 19.152], [-1.569, 5.345, 19.148], [-4.842, 8.629, 19.162], [-2.216, 7.958, 19.158], [-3.542, 3.373, 19.107], [-0.914, 2.723, 19.064], [1.046, 4.682, 19.064], [-8.976, 8.821, 21.355], [-6.356, 8.174, 21.374], [-7.017, 10.803, 21.37], [-8.33, 6.205, 21.377], [-5.711, 5.55, 21.425], [-3.086, 4.889, 21.367], [-0.469, 4.242, 21.344], [-3.748, 7.517, 21.417], [-1.123, 6.857, 21.378], [-2.445, 2.28, 21.342], [0.182, 1.615, 21.312], [2.161, 3.598, 21.286]]}, "structure_relaxed_in_r2scan": {"lattice_angstrom": [[3.93, 3.931, 0.0], [-11.791, 7.861, 0.0], [1.203, -3.515, 40.189]], "species": ["Re", "Re", "Re", "Re", "Re", "Re", "Re", "Re", "Re", "Re", "Re", "Re", "Re", "Re", "Re", "Re", "Re", "Re", "Re", "Re", "Re", "Re", "Re", "Re", "P", "P", "P", "P", "P", "Ga", "Ga", "Ga", "Ga", "Ga", "As", "As", "As", "As", "As", "Ga", "Ga", "Ga", "Ga", "Ga", "P", "P", "P", "P", "P", "Ga", "Ga", "Ga", "Ga", "Ga", "As", "As", "As", "As", "As", "Ga", "Ga", "Ga", "Ga", "Ga", "P", "P", "P", "P", "P", "Ga", "Ga", "Ga", "Ga", "Ga", "As", "As", "As", "As", "As", "Ga", "Ga", "Ga", "Ga", "Ga", "P", "P", "P", "P", "P", "Ga", "Ga", "Ga", "Ga", "Ga", "As", "As", "As", "As", "As", "Ga", "Ga", "Ga", "Ga", "Ga", "P", "P", "P", "P", "P", "Ga", "Ga", "Ga", "Ga", "Ga", "As", "As", "As", "As", "As", "P", "Re", "Re", "Re", "Re", "Re", "Re", "Re", "Re", "Re", "Re", "Re", "Re", "Re", "Re", "Re", "Re", "Re", "Re", "Re", "Re", "Re", "Re", "Re", "Re", "Re", "Re", "Re", "Re", "Re", "Re", "Re", "Re", "Re", "Re", "Re", "Re", "Re", "Re", "Re", "Re", "Re", "Re", "Re", "Re", "Re", "Re", "Re", "Re"], "cartesian_positions_angstrom": [[0.487, 5.607, -16.639], [-2.146, 6.241, -16.575], [-4.074, 4.276, -16.573], [-0.813, 0.98, -16.53], [-5.398, 9.488, -16.5], [-7.36, 7.542, -16.525], [1.163, 2.966, -16.526], [-8.041, 10.183, -16.498], [-4.77, 6.889, -16.447], [-1.459, 3.611, -16.5], [-6.727, 4.936, -16.497], [-9.997, 8.216, -16.445], [-3.632, 5.812, -14.497], [1.61, 4.509, -14.501], [-8.896, 7.041, -14.467], [-6.918, 9.058, -14.451], [-0.31, 2.441, -14.418], [-5.577, 3.78, -14.463], [-0.988, 5.172, -14.43], [-11.541, 7.739, -14.11], [-3.002, 3.143, -14.338], [-4.309, 8.349, -14.125], [-6.279, 6.432, -14.161], [-9.528, 9.731, -14.128], [-1.398, 3.693, -12.658], [-6.39, 4.745, -12.462], [-9.68, 8.047, -12.439], [-6.1, 8.055, -12.426], [2.186, 3.543, -12.428], [-4.124, 3.575, -11.966], [-11.62, 7.816, -11.089], [-4.16, 7.903, -11.027], [0.255, 3.861, -10.996], [-7.888, 7.865, -10.899], [-3.934, 5.698, -10.038], [-0.0, 5.992, -9.906], [-7.822, 9.859, -9.572], [0.03, 1.9, -9.643], [-7.903, 5.884, -9.56], [-2.015, 5.889, -8.459], [-5.779, 5.834, -8.368], [-2.021, 2.029, -8.327], [-9.824, 9.85, -8.205], [-5.891, 9.82, -8.128], [-9.824, 7.886, -6.887], [-5.89, 3.888, -6.999], [-5.879, 7.792, -6.94], [1.947, 3.985, -6.951], [-1.967, 3.977, -6.989], [-7.861, 7.862, -5.61], [-3.93, 3.931, -5.61], [-3.93, 7.862, -5.61], [0.0, 0.0, -5.61], [0.0, 3.931, -5.61], [-7.861, 9.827, -4.171], [-3.93, 5.896, -4.171], [-7.861, 5.896, -4.171], [0.0, 1.965, -4.171], [0.0, 5.896, -4.171], [-9.826, 9.827, -2.731], [-5.896, 5.896, -2.731], [-5.896, 9.827, -2.731], [-1.965, 1.965, -2.731], [-1.965, 5.896, -2.731], [-9.826, 7.862, -1.39], [-5.896, 3.931, -1.39], [-5.896, 7.862, -1.39], [1.965, 3.931, -1.39], [-1.965, 3.931, -1.39], [-7.861, 7.862, -0.048], [-3.93, 3.931, -0.048], [-3.93, 7.862, -0.048], [0.0, 0.0, -0.048], [0.0, 3.931, -0.048], [-7.861, 9.827, 1.39], [-3.93, 5.896, 1.39], [-7.861, 5.896, 1.39], [0.0, 1.965, 1.39], [0.0, 5.896, 1.39], [-9.826, 9.827, 2.83], [-5.896, 5.896, 2.83], [-5.896, 9.827, 2.83], [-1.965, 1.965, 2.83], [-1.965, 5.896, 2.83], [-9.826, 7.862, 4.172], [-5.896, 3.931, 4.172], [-5.896, 7.862, 4.172], [1.965, 3.931, 4.172], [-1.965, 3.931, 4.172], [-7.861, 7.862, 5.513], [-3.93, 3.931, 5.513], [-3.93, 7.862, 5.513], [0.0, 0.0, 5.513], [0.0, 3.931, 5.513], [-7.847, 9.814, 6.953], [-3.932, 5.908, 6.955], [-7.852, 5.896, 6.979], [0.01, 1.967, 6.919], [-0.024, 5.9, 6.941], [-1.961, 1.965, 8.318], [-9.829, 9.818, 8.361], [-1.978, 5.929, 8.408], [-5.895, 9.795, 8.423], [-5.874, 5.923, 8.428], [-1.945, 3.899, 9.673], [1.986, 3.949, 9.658], [-9.889, 7.864, 9.711], [-5.844, 3.967, 9.77], [-5.873, 7.858, 9.848], [0.034, 3.904, 10.96], [-7.944, 7.951, 11.058], [-3.841, 3.864, 11.104], [3.876, 3.98, 11.093], [-3.844, 7.984, 11.214], [-3.25, 5.88, 12.476], [-8.314, 9.908, 12.544], [0.03, 2.02, 12.538], [0.07, 5.758, 12.582], [-8.429, 6.119, 12.648], [-5.687, 5.444, 12.966], [1.738, 2.099, 14.421], [-1.601, 5.369, 14.465], [-6.819, 6.721, 14.636], [3.666, 4.034, 14.648], [-0.962, 2.711, 14.736], [-3.553, 3.371, 14.751], [-9.485, 7.292, 14.742], [1.013, 4.685, 14.733], [-2.257, 7.927, 14.773], [-4.857, 8.603, 14.762], [-7.465, 9.274, 14.787], [-4.182, 5.997, 14.851], [0.194, 1.632, 16.762], [2.148, 3.557, 16.799], [-8.345, 6.207, 16.829], [-9.011, 8.839, 16.822], [-1.137, 6.836, 16.84], [-0.487, 4.248, 16.833], [-7.037, 10.781, 16.866], [-2.45, 2.241, 16.845], [-5.743, 5.546, 16.868], [-3.076, 4.875, 16.878], [-6.367, 8.156, 16.918], [-3.757, 7.507, 16.97], [1.69, 2.07, 19.188], [-7.481, 9.279, 19.161], [3.661, 4.048, 19.118], [-9.437, 7.316, 19.147], [-6.826, 6.652, 19.231], [-4.212, 6.001, 19.192], [-1.583, 5.349, 19.229], [-4.855, 8.63, 19.206], [-2.23, 7.971, 19.195], [-3.551, 3.383, 19.165], [-0.929, 2.725, 19.124], [1.033, 4.686, 19.126], [-8.979, 8.82, 21.37], [-6.369, 8.167, 21.34], [-7.019, 10.796, 21.348], [-8.336, 6.198, 21.37], [-5.713, 5.546, 21.42], [-3.092, 4.882, 21.347], [-0.464, 4.232, 21.348], [-3.751, 7.513, 21.411], [-1.12, 6.853, 21.359], [-2.439, 2.271, 21.352], [0.18, 1.612, 21.31], [2.164, 3.594, 21.289]]}}, {"contact_face": "(10-10)", "contact_strains_percent": [6.2, -1.5], "area_angstrom2": 77.2, "formula": "As20Ga43P26Re71", "electron_barrier_eV": 1.15, "hole_barrier_eV": 0.66, "interface_energy_J_per_m2": 1.29, "depth_of_the_deepest_atom_whose_bonding_differs_from_the_bulks_angstrom": 4.3, "k_mesh": [4, 4, 1], "largest_force_eV_per_angstrom": 0.099, "relaxation_settled": true, "thickest_mixed_layer_angstrom": 0.6, "contact_atoms": 71, "contact_atoms_over_3.6_angstrom_from_the_semiconductors": 44, "structure_from_the_learned_potential": {"lattice_angstrom": [[-7.861, 3.931, 0.0], [-3.93, -7.861, 0.0], [-2.57, 2.169, 38.191]], "species": ["Re", "Re", "Re", "Re", "Re", "Re", "Re", "Re", "Re", "Re", "Re", "Re", "Re", "Re", "Re", "Re", "Re", "Re", "P", "Re", "Re", "Re", "Re", "Re", "P", "P", "P", "P", "Ga", "Ga", "Ga", "Ga", "Ga", "Ga", "As", "As", "As", "As", "As", "Ga", "Ga", "Ga", "Ga", "Ga", "P", "P", "P", "P", "P", "Ga", "Ga", "Ga", "Ga", "Ga", "As", "As", "As", "As", "As", "Ga", "Ga", "Ga", "Ga", "Ga", "P", "P", "P", "P", "P", "Ga", "Ga", "Ga", "Ga", "Ga", "As", "As", "As", "As", "As", "Ga", "Ga", "Ga", "Ga", "Ga", "P", "P", "P", "P", "P", "Ga", "Ga", "Ga", "Ga", "Ga", "As", "As", "As", "As", "As", "Ga", "Ga", "Ga", "Ga", "Ga", "P", "P", "Ga", "Ga", "P", "P", "P", "P", "Re", "Re", "Re", "Re", "Re", "Re", "Re", "Re", "Re", "Re", "Re", "Re", "Re", "Re", "Re", "Re", "Re", "Re", "Re", "Re", "Re", "Re", "Re", "Re", "Re", "Re", "Re", "Re", "Re", "Re", "Re", "Re", "Re", "Re", "Re", "Re", "Re", "Re", "Re", "Re", "Re", "Re", "Re", "Re", "Re", "Re", "Re", "Re"], "cartesian_positions_angstrom": [[-8.621, -2.736, -17.043], [-3.364, -5.387, -17.04], [-4.022, -0.154, -17.003], [-1.405, -1.461, -17.01], [-5.987, -4.067, -16.983], [-6.649, 1.159, -16.992], [-8.243, -5.386, -16.34], [-10.93, -4.037, -16.332], [-5.646, -6.735, -16.277], [-3.693, -2.771, -16.269], [-8.961, -0.156, -16.255], [-6.321, -1.456, -16.206], [-8.033, 1.831, -14.734], [-4.545, -4.792, -14.735], [-5.262, 0.539, -14.699], [-9.89, -2.119, -14.706], [-7.372, -3.368, -14.702], [-2.729, -0.846, -14.693], [-9.676, -4.918, -14.453], [-6.756, -5.984, -14.045], [-2.405, -3.392, -13.946], [-5.094, -2.209, -13.929], [-4.341, -7.364, -13.921], [-7.635, -0.646, -13.879], [-6.194, -4.065, -12.677], [-2.381, 0.123, -12.538], [-5.596, -0.364, -12.528], [-9.524, -1.158, -12.474], [-9.908, -3.597, -12.419], [-3.843, -3.638, -11.698], [-0.299, 0.071, -11.236], [-7.675, -0.122, -11.214], [-7.92, -3.934, -11.031], [-3.977, -0.015, -10.827], [-3.989, -5.726, -9.938], [-7.905, 1.953, -9.893], [-3.908, -2.111, -9.702], [-7.78, -1.967, -9.635], [-7.876, -5.85, -9.588], [-9.899, -1.939, -8.399], [-1.936, -2.022, -8.313], [-5.815, -5.875, -8.303], [-5.982, 1.998, -8.303], [-5.847, -2.0, -8.222], [-9.863, -3.893, -6.986], [-1.965, -3.96, -6.959], [-5.884, -3.955, -6.911], [-5.899, 0.018, -6.958], [-1.942, -0.019, -6.99], [-7.861, -3.931, -5.61], [-7.861, 0.0, -5.61], [-3.93, -3.931, -5.61], [-3.93, 0.0, -5.61], [0.0, 0.0, -5.61], [-7.861, -1.965, -4.171], [-7.861, 1.965, -4.171], [-3.93, -1.965, -4.171], [-3.93, 1.965, -4.171], [-3.93, -5.896, -4.171], [-9.826, -1.965, -2.731], [-1.965, -1.965, -2.731], [-5.896, -1.965, -2.731], [-5.896, 1.965, -2.731], [-5.896, -5.896, -2.731], [-9.826, -3.931, -1.39], [-1.965, -3.931, -1.39], [-5.896, -3.931, -1.39], [-5.896, 0.0, -1.39], [-1.965, 0.0, -1.39], [-7.861, -3.931, -0.048], [-7.861, 0.0, -0.048], [-3.93, -3.931, -0.048], [-3.93, 0.0, -0.048], [0.0, 0.0, -0.048], [-7.861, -1.965, 1.39], [-7.861, 1.965, 1.39], [-3.93, -1.965, 1.39], [-3.93, 1.965, 1.39], [-3.93, -5.896, 1.39], [-9.826, -1.965, 2.83], [-1.965, -1.965, 2.83], [-5.896, -1.965, 2.83], [-5.896, 1.965, 2.83], [-5.896, -5.896, 2.83], [-9.826, -3.931, 4.172], [-1.965, -3.931, 4.172], [-5.896, -3.931, 4.172], [-5.896, 0.0, 4.172], [-1.965, 0.0, 4.172], [-7.861, -3.931, 5.513], [-7.861, 0.0, 5.513], [-3.93, -3.931, 5.513], [-3.93, 0.0, 5.513], [0.0, 0.0, 5.513], [-7.86, -1.984, 7.053], [-7.911, 1.984, 7.004], [-3.961, -1.976, 6.969], [-3.876, 1.965, 6.931], [-3.904, -5.891, 6.888], [-5.876, 1.436, 8.241], [-5.85, -1.196, 8.326], [-5.801, -6.058, 8.366], [-2.052, -2.079, 8.488], [-9.907, -2.163, 8.46], [-2.234, -0.085, 9.767], [-9.729, -0.228, 9.92], [-10.973, -3.779, 10.096], [-7.386, 0.197, 10.264], [-7.8, -3.501, 10.254], [-4.825, 2.32, 10.267], [-5.157, -4.954, 10.361], [-5.016, -1.326, 10.611], [-3.905, 0.583, 11.604], [-5.933, -3.211, 11.734], [-8.589, -1.871, 11.764], [-3.303, -4.574, 11.775], [-6.598, 2.056, 11.809], [-1.317, -0.571, 11.833], [-6.302, -0.567, 12.526], [-8.237, -4.52, 12.531], [-8.932, 0.792, 12.554], [-3.566, -1.982, 12.542], [-5.602, -5.862, 12.545], [-10.87, -3.18, 12.63], [-5.279, 1.358, 14.069], [-2.658, 0.043, 14.063], [-7.273, -2.543, 14.069], [-4.634, -3.878, 14.097], [-9.868, -1.238, 14.129], [-7.896, 2.674, 14.166], [-4.95, -1.26, 14.817], [-6.927, -5.182, 14.826], [-9.52, -3.879, 14.843], [-7.588, 0.069, 14.85], [-4.303, -6.483, 14.87], [-2.329, -2.57, 14.875], [-8.553, -1.904, 16.465], [-6.574, 2.02, 16.466], [-5.936, -3.21, 16.452], [-3.978, 0.711, 16.448], [-3.317, -4.522, 16.477], [-1.355, -0.594, 16.477], [-8.218, -4.528, 17.202], [-6.26, -0.602, 17.21], [-5.618, -5.834, 17.208], [-3.656, -1.896, 17.216], [-10.843, -3.223, 17.217], [-8.873, 0.714, 17.224], [-7.249, -2.554, 18.806], [-5.286, 1.369, 18.798], [-4.622, -3.871, 18.798], [-2.663, 0.061, 18.809], [-9.855, -1.259, 18.816], [-7.891, 2.679, 18.82], [-6.921, -5.188, 19.521], [-4.956, -1.244, 19.547], [-4.301, -6.503, 19.548], [-2.328, -2.546, 19.565], [-9.518, -3.873, 19.551], [-7.58, 0.053, 19.572]]}, "structure_relaxed_in_r2scan": {"lattice_angstrom": [[-7.861, 3.931, 0.0], [-3.93, -7.861, 0.0], [-2.604, 2.143, 38.157]], "species": ["Re", "Re", "Re", "Re", "Re", "Re", "Re", "Re", "Re", "Re", "Re", "Re", "Re", "Re", "Re", "Re", "Re", "Re", "P", "Re", "Re", "Re", "Re", "Re", "P", "P", "P", "P", "Ga", "Ga", "Ga", "Ga", "Ga", "Ga", "As", "As", "As", "As", "As", "Ga", "Ga", "Ga", "Ga", "Ga", "P", "P", "P", "P", "P", "Ga", "Ga", "Ga", "Ga", "Ga", "As", "As", "As", "As", "As", "Ga", "Ga", "Ga", "Ga", "Ga", "P", "P", "P", "P", "P", "Ga", "Ga", "Ga", "Ga", "Ga", "As", "As", "As", "As", "As", "Ga", "Ga", "Ga", "Ga", "Ga", "P", "P", "P", "P", "P", "Ga", "Ga", "Ga", "Ga", "Ga", "As", "As", "As", "As", "As", "Ga", "Ga", "Ga", "Ga", "Ga", "P", "P", "Ga", "Ga", "P", "P", "P", "P", "Re", "Re", "Re", "Re", "Re", "Re", "Re", "Re", "Re", "Re", "Re", "Re", "Re", "Re", "Re", "Re", "Re", "Re", "Re", "Re", "Re", "Re", "Re", "Re", "Re", "Re", "Re", "Re", "Re", "Re", "Re", "Re", "Re", "Re", "Re", "Re", "Re", "Re", "Re", "Re", "Re", "Re", "Re", "Re", "Re", "Re", "Re", "Re"], "cartesian_positions_angstrom": [[-8.581, -2.751, -17.075], [-3.312, -5.401, -17.027], [-3.993, -0.171, -17.04], [-1.363, -1.475, -17.009], [-5.94, -4.07, -16.98], [-6.617, 1.152, -17.004], [-8.204, -5.401, -16.404], [-10.881, -4.048, -16.329], [-5.629, -6.742, -16.324], [-3.654, -2.771, -16.298], [-8.93, -0.146, -16.264], [-6.246, -1.46, -16.214], [-7.962, 1.811, -14.716], [-4.548, -4.821, -14.752], [-5.185, 0.527, -14.725], [-9.837, -2.152, -14.713], [-7.295, -3.411, -14.772], [-2.691, -0.842, -14.73], [-9.556, -4.87, -14.492], [-6.78, -6.015, -14.048], [-2.386, -3.369, -13.96], [-5.055, -2.248, -13.946], [-4.354, -7.335, -13.913], [-7.607, -0.629, -13.867], [-6.235, -4.079, -12.696], [-2.377, 0.086, -12.54], [-5.561, -0.391, -12.565], [-9.505, -1.158, -12.501], [-9.962, -3.571, -12.394], [-3.928, -3.642, -11.718], [-0.318, 0.082, -11.196], [-7.65, -0.107, -11.222], [-7.958, -3.93, -11.046], [-3.984, -0.026, -10.805], [-4.006, -5.702, -9.926], [-7.896, 1.955, -9.869], [-3.92, -2.118, -9.687], [-7.79, -1.957, -9.635], [-7.883, -5.847, -9.588], [-9.902, -1.929, -8.386], [-1.933, -2.013, -8.3], [-5.829, -5.868, -8.287], [-5.98, 1.991, -8.281], [-5.859, -1.995, -8.208], [-9.858, -3.889, -6.98], [-1.966, -3.952, -6.951], [-5.892, -3.948, -6.902], [-5.899, 0.014, -6.945], [-1.945, -0.011, -6.98], [-7.861, -3.931, -5.61], [-7.861, 0.0, -5.61], [-3.93, -3.931, -5.61], [-3.93, 0.0, -5.61], [0.0, 0.0, -5.61], [-7.861, -1.965, -4.171], [-7.861, 1.965, -4.171], [-3.93, -1.965, -4.171], [-3.93, 1.965, -4.171], [-3.93, -5.896, -4.171], [-9.826, -1.965, -2.731], [-1.965, -1.965, -2.731], [-5.896, -1.965, -2.731], [-5.896, 1.965, -2.731], [-5.896, -5.896, -2.731], [-9.826, -3.931, -1.39], [-1.965, -3.931, -1.39], [-5.896, -3.931, -1.39], [-5.896, 0.0, -1.39], [-1.965, 0.0, -1.39], [-7.861, -3.931, -0.048], [-7.861, 0.0, -0.048], [-3.93, -3.931, -0.048], [-3.93, 0.0, -0.048], [0.0, 0.0, -0.048], [-7.861, -1.965, 1.39], [-7.861, 1.965, 1.39], [-3.93, -1.965, 1.39], [-3.93, 1.965, 1.39], [-3.93, -5.896, 1.39], [-9.826, -1.965, 2.83], [-1.965, -1.965, 2.83], [-5.896, -1.965, 2.83], [-5.896, 1.965, 2.83], [-5.896, -5.896, 2.83], [-9.826, -3.931, 4.172], [-1.965, -3.931, 4.172], [-5.896, -3.931, 4.172], [-5.896, 0.0, 4.172], [-1.965, 0.0, 4.172], [-7.861, -3.931, 5.513], [-7.861, 0.0, 5.513], [-3.93, -3.931, 5.513], [-3.93, 0.0, 5.513], [0.0, 0.0, 5.513], [-7.881, -1.986, 7.038], [-7.924, 1.992, 7.01], [-3.957, -1.964, 6.964], [-3.877, 1.97, 6.926], [-3.903, -5.885, 6.905], [-5.879, 1.394, 8.209], [-5.883, -1.199, 8.288], [-5.819, -6.063, 8.363], [-2.053, -2.097, 8.51], [-9.903, -2.186, 8.489], [-2.276, -0.075, 9.782], [-9.734, -0.205, 9.926], [-10.988, -3.83, 10.081], [-7.395, 0.189, 10.294], [-7.777, -3.511, 10.309], [-4.853, 2.263, 10.274], [-5.154, -4.997, 10.411], [-5.096, -1.354, 10.562], [-3.94, 0.536, 11.615], [-5.894, -3.23, 11.791], [-8.566, -1.909, 11.829], [-3.301, -4.6, 11.813], [-6.577, 2.011, 11.867], [-1.252, -0.614, 11.801], [-6.287, -0.623, 12.539], [-8.21, -4.546, 12.545], [-8.922, 0.757, 12.54], [-3.587, -1.98, 12.563], [-5.626, -5.9, 12.566], [-10.86, -3.198, 12.64], [-5.214, 1.298, 14.067], [-2.672, 0.036, 14.073], [-7.252, -2.613, 14.101], [-4.645, -3.925, 14.118], [-9.843, -1.258, 14.166], [-7.891, 2.616, 14.196], [-4.938, -1.296, 14.83], [-6.916, -5.219, 14.839], [-9.515, -3.911, 14.846], [-7.567, 0.036, 14.875], [-4.297, -6.52, 14.87], [-2.314, -2.609, 14.879], [-8.541, -1.94, 16.47], [-6.562, 1.981, 16.456], [-5.927, -3.229, 16.459], [-3.973, 0.653, 16.453], [-3.319, -4.559, 16.471], [-1.36, -0.622, 16.456], [-8.209, -4.58, 17.171], [-6.246, -0.623, 17.19], [-5.613, -5.869, 17.18], [-3.64, -1.954, 17.194], [-10.837, -3.266, 17.186], [-8.884, 0.677, 17.214], [-7.226, -2.604, 18.789], [-5.261, 1.342, 18.795], [-4.623, -3.906, 18.782], [-2.648, 0.031, 18.8], [-9.851, -1.287, 18.79], [-7.888, 2.64, 18.782], [-6.908, -5.221, 19.506], [-4.936, -1.287, 19.522], [-4.297, -6.547, 19.505], [-2.318, -2.569, 19.571], [-9.497, -3.89, 19.489], [-7.591, 0.002, 19.528]]}}], "notes_on_the_results": {"notes": ["in cell 2 the two interfaces together are rich in the semiconductor's anions, as the search could choose among a face's endings and add atoms; a real contact with fewer to draw on could have another barrier", "the search could add or remove atoms at the chemical potentials given, as if from a reservoir, and the interface energy includes what that gained; had the two crystals been their only source, with pure elements left over or the alloy's proportions shifted, the same cells would give 1.57 J/m², or less if those elements reacted in turn", "along (001) this ordered alloy is a stack of pure planes, and the search tried only three of each face's four endings, so which parent compound's layer meets the contact, and a surplus of up to a plane, may come from that limit or from only a slight preference"]}, "run_times": ["structure search with the learned potential PET-MAD, 7 runs (105 to 212 atoms): 322 to 711 s each on 16 vCPUs (Intel Xeon).", "r²SCAN relaxation in our DFT code, 3 runs (160 to 168 atoms): 397 to 854 s each on 16 vCPUs (AMD EPYC).", "r²SCAN single point in our DFT code (160 atoms): 1,009 s on 16 vCPUs (AMD EPYC).", "r²SCAN single point in our DFT code, 2 runs (160 to 168 atoms): 163 to 353 s each on 60 vCPUs (AMD EPYC)."]}